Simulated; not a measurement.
{"material": "amorphous Si₃N₄ on SiGe₃", "family": "amorphous insulators on silicon, germanium and other cubic channels", "design": {"channel": "SiGe3", "host": "Si", "guest": null, "share": 0.4, "nitrogen": 1}, "what": "one periodic stack of amorphous Si₃N₄ and SiGe₃(001), with two interfaces", "formula": "Ge64N104Si94", "method": "A stack is periodic, with two abrupt interfaces on SiGe₃(001), and has no native oxide, interlayer, hydrogen or fixed charge. The insulator has just enough extra anions to take the electrons of the faces' cut bonds. The channel is an unstrained, ordered cell of eight atoms, and not a random alloy. The insulator was melted and quenched between the faces by the learned potential PET-MAD, with every mass set to 25 u, under restraints that keep the channel whole, its back bonds free of anions, the anions apart and the film unpolarised. Then r²SCAN relaxed it for up to about eight steps at one k-point, with the channel's inner planes held, and lined up the two sides by the potentials at their atoms. The insulator's edges are medians over 4 cells of the glass alone, which PET-MAD quenched and r²SCAN relaxed. They are from PBE0 with 1/ε∞ of exact exchange, in one snapshot of PET-MAD's zero-point and 300 K vibrations. The channel's edges are HSE06's at r²SCAN's lattice, with the valence edge raised as spin–orbit coupling raises r²SCAN's. The code is our DFT code, but for the channel's lattice and spin–orbit shift and the glass's ε∞, which are VASP's.", "check_against_measurements": {"summary": "This method failed its check, against internal photoemission from one group on 12 channels and photoemission from seven groups on silicon. Between channels, a change in the insulator's conduction edge over the channel's valence edge was 0.68 eV off (root mean square), where 0.5 was allowed and predicting no change gives 0.70. A change of insulator was 0.69 eV off for electrons, against 0.64, and 0.87 for holes, against 0.92. Without silica, both were about twice as far off as predicting no change. Against internal photoemission, the conduction edges of insulators other than silica lay 0.5 eV too low on silicon, on average, and 0.5 eV too high on germanium. Barriers for holes were 0.7 eV too high on average, and Al₂O₃'s and HfO₂'s on silicon 0.9 to 2.3 eV too high. Nine of the alloy channels weren't compared, SiGe among them. The channel's gap, which the barrier for electrons subtracts, is unchecked, as are the density, the permittivity and the bonds.", "properties": {}}, "caveats": ["The potential feels no long-range field, and it sets where the ions near the interface end up, and so the interface's dipole. Melting eight pairs again in r²SCAN moved their mean barriers by up to 0.7 eV, and the standard errors leave that out.", "A stack has a gap if r²SCAN gives it over 0.3 eV at its one k-point. The others are averaged in, and the mean is unsound if they are the majority.", "By our own rule, a cell is partly crystallised if its cations' strongest Bragg peak is over half a perfect crystal's. Glassy ones have 0.15 to 0.4 of it, and some lie between.", "The hybrid's gaps of these glasses can miss those of real films by about 2 eV either way. Silica's is 9.9 eV against a measured 8.9 (Afanas'ev and Stesmans, 2000)."], "this_stack": {"electron_barrier_ev": null, "hole_barrier_ev": null, "r2scan_gap_at_one_k_point_ev": 0.18}, "mean_of_all_stacks": {"electron_barrier_ev": null, "hole_barrier_ev": null, "percent_with_a_gap": 0.0}, "partly_crystallised": false, "strongest_bragg_peak_of_the_cations": 0.173, "mean_atom_of_the_channel_faces": {"bonds_to_insulator_anions": 2.0, "bonds_to_insulator_cations": 0.188, "bonds_along_the_face": 0.0, "share_with_under_four_bonds": 0.062}, "largest_force_left_ev_angstrom": 0.094, "quench_ps": 13.8, "structure_from_learned_potential": {"lattice_angstrom": [[11.229, 0.0, 0.0], [0.0, 11.229, 0.0], [0.0, 0.0, 32.388]], "sites_fractional": [["Ge", 0.9645, 0.9746, 0.428], ["Ge", 0.2753, 0.2555, 0.4306], ["Ge", 0.9837, 0.4658, 0.439], ["Ge", 0.2792, 0.7572, 0.4397], ["Ge", 0.481, 0.9765, 0.4459], ["Ge", 0.7636, 0.2826, 0.436], ["Ge", 0.5432, 0.5594, 0.4381], ["Ge", 0.7531, 0.7628, 0.425], ["Ge", 0.3732, 0.1004, 0.3912], ["Ge", 0.3855, 0.6335, 0.3901], ["Ge", 0.8529, 0.1233, 0.3891], ["Ge", 0.8752, 0.6113, 0.3905], ["Si", 0.14, 0.3877, 0.391], ["Si", 0.128, 0.8682, 0.3938], ["Si", 0.6352, 0.3998, 0.3918], ["Si", 0.6168, 0.8881, 0.3896], ["Si", 0.2429, 0.9917, 0.3475], ["Si", 0.2561, 0.5075, 0.3475], ["Si", 0.741, 0.9985, 0.3453], ["Si", 0.7512, 0.5024, 0.3445], ["Ge", 0.0031, 0.2526, 0.3501], ["Ge", 0.0046, 0.7448, 0.3494], ["Ge", 0.5034, 0.252, 0.3519], ["Ge", 0.5053, 0.7571, 0.3462], ["Ge", 0.1264, 0.1236, 0.3034], ["Ge", 0.3736, 0.3764, 0.3034], ["Ge", 0.1264, 0.6236, 0.3034], ["Ge", 0.3736, 0.8764, 0.3034], ["Ge", 0.6264, 0.1236, 0.3034], ["Ge", 0.8736, 0.3764, 0.3034], ["Ge", 0.6264, 0.6236, 0.3034], ["Ge", 0.8736, 0.8764, 0.3034], ["Ge", 0.0014, 0.9986, 0.2591], ["Ge", 0.2486, 0.2514, 0.2591], ["Ge", 0.0014, 0.4986, 0.2591], ["Ge", 0.2486, 0.7514, 0.2591], ["Ge", 0.5014, 0.9986, 0.2591], ["Ge", 0.7486, 0.2514, 0.2591], ["Ge", 0.5014, 0.4986, 0.2591], ["Ge", 0.7486, 0.7514, 0.2591], ["Ge", 0.3736, 0.1236, 0.2157], ["Ge", 0.3736, 0.6236, 0.2157], ["Ge", 0.8736, 0.1236, 0.2157], ["Ge", 0.8736, 0.6236, 0.2157], ["Si", 0.1264, 0.3764, 0.2157], ["Si", 0.1264, 0.8764, 0.2157], ["Si", 0.6264, 0.3764, 0.2157], ["Si", 0.6264, 0.8764, 0.2157], ["Si", 0.2486, 0.9986, 0.1734], ["Si", 0.2486, 0.4986, 0.1734], ["Si", 0.7486, 0.9986, 0.1734], ["Si", 0.7486, 0.4986, 0.1734], ["Ge", 0.0014, 0.2514, 0.1733], ["Ge", 0.0014, 0.7514, 0.1733], ["Ge", 0.5014, 0.2514, 0.1733], ["Ge", 0.5014, 0.7514, 0.1733], ["Ge", 0.1264, 0.1236, 0.13], ["Ge", 0.3736, 0.3764, 0.13], ["Ge", 0.1264, 0.6236, 0.13], ["Ge", 0.3736, 0.8764, 0.13], ["Ge", 0.6264, 0.1236, 0.13], ["Ge", 0.8736, 0.3764, 0.13], ["Ge", 0.6264, 0.6236, 0.13], ["Ge", 0.8736, 0.8764, 0.13], ["Ge", 0.0012, 0.9956, 0.0836], ["Ge", 0.2489, 0.2502, 0.0849], ["Ge", 0.02, 0.492, 0.0861], ["Ge", 0.2529, 0.7529, 0.0816], ["Ge", 0.496, 0.9962, 0.0837], ["Ge", 0.7587, 0.2419, 0.0885], ["Ge", 0.5112, 0.488, 0.088], ["Ge", 0.7629, 0.7456, 0.0856], ["Ge", 0.3526, 0.1152, 0.039], ["Ge", 0.3895, 0.6036, 0.0423], ["Ge", 0.8725, 0.1248, 0.0399], ["Ge", 0.9, 0.6175, 0.044], ["Si", 0.1543, 0.3886, 0.0383], ["Si", 0.1299, 0.8886, 0.0364], ["Si", 0.6421, 0.3656, 0.0473], ["Si", 0.6405, 0.8768, 0.0453], ["Si", 0.1806, 0.0557, 0.9877], ["Si", 0.346, 0.4541, 0.9892], ["Si", 0.7135, 0.0281, 0.9996], ["Si", 0.7763, 0.4827, 0.0075], ["Ge", 0.9948, 0.2812, 0.0046], ["Ge", 0.0168, 0.7488, 0.9948], ["Ge", 0.5103, 0.234, 0.009], ["Ge", 0.559, 0.7031, 0.0113], ["Si", 0.998, 0.5447, 0.6879], ["Si", 0.0658, 0.5383, 0.9149], ["N", 0.279, 0.4292, 0.5301], ["Si", 0.0008, 0.3036, 0.5633], ["Si", 0.0961, 0.6346, 0.7464], ["Si", 0.3394, 0.5574, 0.508], ["Si", 0.4374, 0.0089, 0.7908], ["Si", 0.7143, 0.2264, 0.8736], ["N", 0.5726, 0.0834, 0.8049], ["Si", 0.5311, 0.2166, 0.4892], ["Si", 0.555, 0.8877, 0.8551], ["Si", 0.0242, 0.0475, 0.5209], ["Si", 0.297, 0.5175, 0.7701], ["N", 0.294, 0.3758, 0.7511], ["N", 0.3139, 0.5382, 0.946], ["N", 0.7417, 0.998, 0.948], ["Si", 0.6044, 0.059, 0.9319], ["N", 0.2004, 0.5621, 0.5983], ["Si", 0.1322, 0.0924, 0.8344], ["N", 0.9232, 0.9477, 0.5345], ["N", 0.544, 0.7305, 0.6873], ["N", 0.0638, 0.3846, 0.9246], ["Si", 0.7227, 0.1422, 0.7255], ["Si", 0.2436, 0.6669, 0.9262], ["Si", 0.8547, 0.8943, 0.9392], ["N", 0.1269, 0.3232, 0.5913], ["Si", 0.0504, 0.231, 0.7841], ["N", 0.5383, 0.741, 0.8697], ["Si", 0.062, 0.6364, 0.602], ["Si", 0.4693, 0.4408, 0.8324], ["N", 0.5844, 0.1058, 0.9831], ["N", 0.6913, 0.7075, 0.609], ["Si", 0.3699, 0.3888, 0.6577], ["Si", 0.3097, 0.4516, 0.9008], ["N", 0.88, 0.3763, 0.5597], ["Si", 0.2943, 0.8631, 0.8562], ["Si", 0.545, 0.0345, 0.6482], ["Si", 0.4588, 0.2997, 0.9166], ["Si", 0.7152, 0.0308, 0.8112], ["N", 0.8095, 0.7863, 0.6842], ["N", 0.9227, 0.8725, 0.9847], ["N", 0.9215, 0.3171, 0.4535], ["Si", 0.4436, 0.2464, 0.5782], ["N", 0.6774, 0.3641, 0.6758], ["N", 0.042, 0.1678, 0.6568], ["N", 0.3726, 0.119, 0.7593], ["Si", 0.2308, 0.6107, 0.8316], ["N", 0.1997, 0.9813, 0.9445], ["Si", 0.1815, 0.3744, 0.7152], ["Si", 0.3227, 0.2516, 0.7818], ["Si", 0.1235, 0.0316, 0.6588], ["Si", 0.5668, 0.3653, 0.7144], ["N", 0.6217, 0.2492, 0.7468], ["N", 0.1544, 0.5675, 0.789], ["Si", 0.6754, 0.6655, 0.9435], ["Si", 0.4619, 0.6037, 0.7064], ["N", 0.983, 0.5341, 0.493], ["N", 0.2235, 0.6194, 0.472], ["N", 0.2865, 0.2994, 0.9086], ["Si", 0.8684, 0.5081, 0.5383], ["Si", 0.7641, 0.7738, 0.8048], ["Si", 0.2444, 0.4246, 0.5819], ["N", 0.5414, 0.7325, 0.9552], ["N", 0.9332, 0.4074, 0.6817], ["Si", 0.2907, 0.2825, 0.5099], ["Si", 0.0881, 0.6414, 0.4959], ["N", 0.5318, 0.2993, 0.5387], ["N", 0.6783, 0.8878, 0.824], ["N", 0.3631, 0.6436, 0.7475], ["N", 0.4494, 0.3028, 0.8091], ["N", 0.7155, 0.687, 0.763], ["N", 0.5819, 0.2015, 0.9041], ["Si", 0.0477, 0.8629, 0.5619], ["Si", 0.9339, 0.9777, 0.7666], ["Si", 0.0244, 0.2228, 0.4771], ["Si", 0.3387, 0.0107, 0.7205], ["N", 0.797, 0.7542, 0.9247], ["Si", 0.2713, 0.0382, 0.5682], ["N", 0.0251, 0.0716, 0.4676], ["Si", 0.6311, 0.6238, 0.8578], ["N", 0.4863, 0.5191, 0.4912], ["Si", 0.9446, 0.7973, 0.6515], ["Si", 0.66, 0.5455, 0.7693], ["N", 0.3949, 0.2766, 0.4707], ["Si", 0.8121, 0.3449, 0.7961], ["N", 0.1562, 0.7792, 0.7424], ["N", 0.6483, 0.6786, 0.4589], ["Si", 0.0894, 0.9064, 0.7212], ["N", 0.3709, 0.3613, 0.6049], ["N", 0.1937, 0.0131, 0.7071], ["N", 0.425, 0.9728, 0.6767], ["N", 0.9504, 0.6338, 0.7303], ["N", 0.2218, 0.0859, 0.6206], ["Si", 0.839, 0.7349, 0.735], ["N", 0.1801, 0.9649, 0.8597], ["N", 0.7885, 0.7487, 0.5284], ["Si", 0.1054, 0.9982, 0.9061], ["N", 0.6836, 0.566, 0.9035], ["N", 0.5371, 0.9423, 0.9061], ["Si", 0.4775, 0.7995, 0.9155], ["N", 0.2293, 0.3248, 0.6684], ["N", 0.0047, 0.1951, 0.5293], ["N", 0.4455, 0.3414, 0.9696], ["N", 0.779, 0.0935, 0.8563], ["N", 0.6476, 0.1077, 0.6795], ["N", 0.3238, 0.7841, 0.9057], ["N", 0.457, 0.4272, 0.8856], ["Si", 0.5935, 0.2413, 0.6568], ["N", 0.39, 0.8472, 0.4712], ["N", 0.3248, 0.1802, 0.55], ["N", 0.4174, 0.9383, 0.8373], ["N", 0.3908, 0.5269, 0.6717], ["N", 0.5526, 0.0725, 0.4808], ["Si", 0.6622, 0.6767, 0.5122], ["N", 0.869, 0.3917, 0.9765], ["N", 0.0801, 0.2709, 0.7339], ["N", 0.6525, 0.3096, 0.4771], ["N", 0.0392, 0.7709, 0.5137], ["N", 0.7862, 0.0499, 0.7641], ["N", 0.2672, 0.7546, 0.821], ["N", 0.7772, 0.6712, 0.8424], ["N", 0.0185, 0.0753, 0.7988], ["Si", 0.9092, 0.1179, 0.8858], ["N", 0.8443, 0.2585, 0.9019], ["N", 0.1934, 0.2148, 0.8093], ["Si", 0.8203, 0.6375, 0.8909], ["N", 0.3356, 0.6838, 0.5386], ["Si", 0.28, 0.6992, 0.5876], ["N", 0.0025, 0.651, 0.6509], ["N", 0.1336, 0.5204, 0.7111], ["N", 0.5293, 0.1622, 0.6153], ["Si", 0.1428, 0.2537, 0.9223], ["N", 0.1353, 0.9886, 0.5499], ["N", 0.3448, 0.515, 0.8206], ["N", 0.3779, 0.9008, 0.7567], ["N", 0.8636, 0.8578, 0.4531], ["N", 0.5922, 0.5288, 0.8185], ["N", 0.8443, 0.2264, 0.7139], ["Si", 0.298, 0.7734, 0.7663], ["N", 0.9206, 0.5285, 0.9005], ["N", 0.6923, 0.2992, 0.8268], ["Si", 0.9064, 0.3846, 0.9245], ["Si", 0.8019, 0.3734, 0.7056], ["N", 0.3731, 0.9318, 0.5583], ["N", 0.9453, 0.3094, 0.8083], ["N", 0.1063, 0.1894, 0.9709], ["N", 0.1414, 0.7692, 0.5912], ["N", 0.9282, 0.6084, 0.5736], ["Si", 0.5559, 0.7768, 0.5907], ["N", 0.5875, 0.8901, 0.6317], ["N", 0.1715, 0.2631, 0.4764], ["Si", 0.9804, 0.2553, 0.694], ["N", 0.4094, 0.7493, 0.6153], ["Si", 0.6751, 0.7689, 0.6586], ["N", 0.5538, 0.5048, 0.7345], ["Si", 0.6027, 0.4181, 0.513], ["Si", 0.4073, 0.8225, 0.5254], ["Si", 0.8942, 0.8318, 0.5038], ["N", 0.4686, 0.2949, 0.6828], ["Si", 0.1658, 0.2306, 0.632], ["N", 0.0398, 0.903, 0.6701], ["Si", 0.8256, 0.7254, 0.5799], ["N", 0.8802, 0.8326, 0.7768], ["N", 0.0994, 0.665, 0.9453], ["Si", 0.4567, 0.8295, 0.6581], ["N", 0.9172, 0.8299, 0.6014], ["N", 0.7092, 0.5278, 0.5263], ["Si", 0.5778, 0.2337, 0.7961], ["N", 0.1989, 0.5642, 0.8825], ["N", 0.7722, 0.4392, 0.7569], ["N", 0.5532, 0.7658, 0.5385], ["N", 0.0728, 0.1506, 0.8843], ["N", 0.6856, 0.5967, 0.9902], ["N", 0.95, 0.9779, 0.9063]]}, "structure_after_r2scan": {"lattice_angstrom": [[11.229, 0.0, 0.0], [0.0, 11.229, 0.0], [0.0, 0.0, 32.388]], "sites_fractional": [["Ge", 0.9563, 0.9722, 0.428], ["Ge", 0.2693, 0.2539, 0.4299], ["Ge", 0.978, 0.4649, 0.4394], ["Ge", 0.2688, 0.7576, 0.4394], ["Ge", 0.4736, 0.9744, 0.4455], ["Ge", 0.7563, 0.2817, 0.4358], ["Ge", 0.5335, 0.5587, 0.4377], ["Ge", 0.7461, 0.7592, 0.4253], ["Ge", 0.3705, 0.1015, 0.3896], ["Ge", 0.3782, 0.6343, 0.3902], ["Ge", 0.8481, 0.1228, 0.389], ["Ge", 0.8717, 0.6098, 0.3899], ["Si", 0.1339, 0.3866, 0.39], ["Si", 0.1214, 0.8683, 0.3941], ["Si", 0.6308, 0.3989, 0.3919], ["Si", 0.6115, 0.8861, 0.3892], ["Si", 0.2407, 0.989, 0.3475], ["Si", 0.2537, 0.5055, 0.3475], ["Si", 0.7383, 0.9968, 0.3455], ["Si", 0.7479, 0.5001, 0.3446], ["Ge", 0.9998, 0.2506, 0.3501], ["Ge", 0.0022, 0.7435, 0.3493], ["Ge", 0.5024, 0.2514, 0.3516], ["Ge", 0.5018, 0.7547, 0.3462], ["Ge", 0.1264, 0.1236, 0.3034], ["Ge", 0.3736, 0.3764, 0.3034], ["Ge", 0.1264, 0.6236, 0.3034], ["Ge", 0.3736, 0.8764, 0.3034], ["Ge", 0.6264, 0.1236, 0.3034], ["Ge", 0.8736, 0.3764, 0.3034], ["Ge", 0.6264, 0.6236, 0.3034], ["Ge", 0.8736, 0.8764, 0.3034], ["Ge", 0.0014, 0.9986, 0.2591], ["Ge", 0.2486, 0.2514, 0.2591], ["Ge", 0.0014, 0.4986, 0.2591], ["Ge", 0.2486, 0.7514, 0.2591], ["Ge", 0.5014, 0.9986, 0.2591], ["Ge", 0.7486, 0.2514, 0.2591], ["Ge", 0.5014, 0.4986, 0.2591], ["Ge", 0.7486, 0.7514, 0.2591], ["Ge", 0.3736, 0.1236, 0.2157], ["Ge", 0.3736, 0.6236, 0.2157], ["Ge", 0.8736, 0.1236, 0.2157], ["Ge", 0.8736, 0.6236, 0.2157], ["Si", 0.1264, 0.3764, 0.2157], ["Si", 0.1264, 0.8764, 0.2157], ["Si", 0.6264, 0.3764, 0.2157], ["Si", 0.6264, 0.8764, 0.2157], ["Si", 0.2486, 0.9986, 0.1734], ["Si", 0.2486, 0.4986, 0.1734], ["Si", 0.7486, 0.9986, 0.1734], ["Si", 0.7486, 0.4986, 0.1734], ["Ge", 0.0014, 0.2514, 0.1733], ["Ge", 0.0014, 0.7514, 0.1733], ["Ge", 0.5014, 0.2514, 0.1733], ["Ge", 0.5014, 0.7514, 0.1733], ["Ge", 0.1264, 0.1236, 0.13], ["Ge", 0.3736, 0.3764, 0.13], ["Ge", 0.1264, 0.6236, 0.13], ["Ge", 0.3736, 0.8764, 0.13], ["Ge", 0.6264, 0.1236, 0.13], ["Ge", 0.8736, 0.3764, 0.13], ["Ge", 0.6264, 0.6236, 0.13], ["Ge", 0.8736, 0.8764, 0.13], ["Ge", 0.9988, 0.9958, 0.0834], ["Ge", 0.247, 0.2497, 0.0847], ["Ge", 0.0177, 0.4961, 0.0856], ["Ge", 0.2507, 0.7534, 0.0819], ["Ge", 0.4936, 0.9972, 0.0833], ["Ge", 0.7565, 0.2432, 0.0882], ["Ge", 0.5098, 0.4889, 0.0881], ["Ge", 0.7613, 0.747, 0.0855], ["Ge", 0.3486, 0.1157, 0.0373], ["Ge", 0.3866, 0.6042, 0.042], ["Ge", 0.8676, 0.1233, 0.0388], ["Ge", 0.8957, 0.6191, 0.0427], ["Si", 0.1488, 0.388, 0.038], ["Si", 0.1265, 0.8866, 0.036], ["Si", 0.6386, 0.3664, 0.0468], ["Si", 0.6374, 0.8775, 0.0442], ["Si", 0.1703, 0.0529, 0.9868], ["Si", 0.3384, 0.4578, 0.9886], ["Si", 0.7081, 0.029, 0.9982], ["Si", 0.7699, 0.4848, 0.0071], ["Ge", 0.9887, 0.2817, 0.0044], ["Ge", 0.0091, 0.7539, 0.9938], ["Ge", 0.5051, 0.2378, 0.0087], ["Ge", 0.5535, 0.7045, 0.011], ["Si", 0.9846, 0.5483, 0.6872], ["Si", 0.055, 0.5388, 0.9144], ["N", 0.2649, 0.4293, 0.5286], ["Si", 0.9865, 0.305, 0.5621], ["Si", 0.0818, 0.6375, 0.7461], ["Si", 0.3252, 0.558, 0.507], ["Si", 0.425, 0.0115, 0.79], ["Si", 0.7021, 0.229, 0.8724], ["N", 0.5599, 0.0868, 0.8034], ["Si", 0.5227, 0.2184, 0.4889], ["Si", 0.5433, 0.8904, 0.8545], ["Si", 0.0102, 0.0491, 0.5211], ["Si", 0.2832, 0.5206, 0.7688], ["N", 0.28, 0.3787, 0.7501], ["N", 0.305, 0.5403, 0.945], ["N", 0.7328, 0.9989, 0.9463], ["Si", 0.5955, 0.0611, 0.9313], ["N", 0.186, 0.563, 0.5964], ["Si", 0.1199, 0.0964, 0.8336], ["N", 0.9073, 0.9514, 0.534], ["N", 0.5294, 0.7333, 0.6863], ["N", 0.0536, 0.385, 0.9234], ["Si", 0.7087, 0.145, 0.7245], ["Si", 0.2335, 0.6681, 0.9256], ["Si", 0.845, 0.8949, 0.9375], ["N", 0.1117, 0.3261, 0.5904], ["Si", 0.0375, 0.2357, 0.7829], ["N", 0.5273, 0.7433, 0.869], ["Si", 0.0484, 0.6375, 0.6012], ["Si", 0.4569, 0.4436, 0.8314], ["N", 0.5804, 0.1101, 0.9823], ["N", 0.6774, 0.7094, 0.6086], ["Si", 0.3557, 0.393, 0.6564], ["Si", 0.2986, 0.4531, 0.9], ["N", 0.865, 0.3758, 0.5568], ["Si", 0.2832, 0.8659, 0.8556], ["Si", 0.5315, 0.0374, 0.6473], ["Si", 0.449, 0.3031, 0.9163], ["Si", 0.7018, 0.0334, 0.8101], ["N", 0.7954, 0.7874, 0.6832], ["N", 0.9167, 0.8778, 0.9821], ["N", 0.9151, 0.3158, 0.4515], ["Si", 0.4299, 0.2484, 0.5774], ["N", 0.6628, 0.3669, 0.6744], ["N", 0.0283, 0.1706, 0.6556], ["N", 0.3591, 0.1221, 0.7587], ["Si", 0.2197, 0.6127, 0.8308], ["N", 0.1853, 0.9805, 0.943], ["Si", 0.1679, 0.3775, 0.7141], ["Si", 0.3098, 0.2555, 0.781], ["Si", 0.1096, 0.0349, 0.6581], ["Si", 0.5524, 0.3687, 0.7134], ["N", 0.6084, 0.2523, 0.7455], ["N", 0.1416, 0.5712, 0.7884], ["Si", 0.6651, 0.6658, 0.9428], ["Si", 0.4468, 0.6065, 0.7054], ["N", 0.9699, 0.5371, 0.4925], ["N", 0.2099, 0.6222, 0.4712], ["N", 0.2774, 0.3009, 0.9083], ["Si", 0.8553, 0.5099, 0.5375], ["Si", 0.7514, 0.776, 0.804], ["Si", 0.2302, 0.4253, 0.5807], ["N", 0.5314, 0.7333, 0.9547], ["N", 0.9198, 0.4108, 0.6805], ["Si", 0.2787, 0.2824, 0.5091], ["Si", 0.0746, 0.6451, 0.4958], ["N", 0.5196, 0.2999, 0.5378], ["N", 0.6651, 0.8905, 0.8226], ["N", 0.3475, 0.647, 0.7458], ["N", 0.437, 0.3065, 0.8077], ["N", 0.7021, 0.6897, 0.7621], ["N", 0.5702, 0.2037, 0.903], ["Si", 0.034, 0.8641, 0.5622], ["Si", 0.9212, 0.9813, 0.7659], ["Si", 0.016, 0.2214, 0.4758], ["Si", 0.3256, 0.0141, 0.7199], ["N", 0.7865, 0.7542, 0.9238], ["Si", 0.2567, 0.0402, 0.5679], ["N", 0.0141, 0.0701, 0.4676], ["Si", 0.6191, 0.6256, 0.8569], ["N", 0.4732, 0.5195, 0.4904], ["Si", 0.9304, 0.7995, 0.651], ["Si", 0.6461, 0.548, 0.768], ["N", 0.3852, 0.2735, 0.4701], ["Si", 0.7993, 0.3499, 0.7949], ["N", 0.1417, 0.7827, 0.7421], ["N", 0.6377, 0.6783, 0.4584], ["Si", 0.0758, 0.9098, 0.7209], ["N", 0.3568, 0.3633, 0.6037], ["N", 0.181, 0.0141, 0.7058], ["N", 0.4118, 0.9761, 0.6758], ["N", 0.9371, 0.6379, 0.7291], ["N", 0.208, 0.0889, 0.6198], ["Si", 0.8252, 0.7381, 0.7341], ["N", 0.1693, 0.9685, 0.8581], ["N", 0.7754, 0.75, 0.5279], ["Si", 0.0926, 0.0006, 0.9045], ["N", 0.6729, 0.5674, 0.9024], ["N", 0.5263, 0.9444, 0.9056], ["Si", 0.4674, 0.8007, 0.9152], ["N", 0.2145, 0.3296, 0.667], ["N", 0.997, 0.1977, 0.5279], ["N", 0.4383, 0.345, 0.969], ["N", 0.7666, 0.0966, 0.8545], ["N", 0.6334, 0.1104, 0.6783], ["N", 0.3132, 0.7856, 0.9048], ["N", 0.4454, 0.4296, 0.8844], ["Si", 0.5782, 0.2446, 0.6558], ["N", 0.3807, 0.8473, 0.4703], ["N", 0.3113, 0.1814, 0.5491], ["N", 0.4065, 0.9406, 0.8362], ["N", 0.3771, 0.5318, 0.6697], ["N", 0.5429, 0.074, 0.4794], ["Si", 0.6491, 0.6782, 0.5121], ["N", 0.8615, 0.3923, 0.9758], ["N", 0.0663, 0.2737, 0.7325], ["N", 0.6422, 0.3117, 0.4763], ["N", 0.0256, 0.7739, 0.5137], ["N", 0.7736, 0.0527, 0.7628], ["N", 0.2554, 0.7572, 0.8203], ["N", 0.7658, 0.6728, 0.8413], ["N", 0.0062, 0.0785, 0.7977], ["Si", 0.8966, 0.1192, 0.884], ["N", 0.8335, 0.2602, 0.9002], ["N", 0.1803, 0.2184, 0.8081], ["Si", 0.809, 0.638, 0.8899], ["N", 0.3225, 0.6844, 0.5376], ["Si", 0.2664, 0.7, 0.5868], ["N", 0.9885, 0.6536, 0.6499], ["N", 0.1193, 0.5237, 0.7106], ["N", 0.5153, 0.1648, 0.6143], ["Si", 0.1338, 0.2547, 0.9223], ["N", 0.1199, 0.9906, 0.5506], ["N", 0.3327, 0.5176, 0.8191], ["N", 0.364, 0.9039, 0.7559], ["N", 0.8544, 0.8565, 0.4526], ["N", 0.5794, 0.5319, 0.8173], ["N", 0.8294, 0.229, 0.7117], ["Si", 0.2841, 0.7764, 0.7657], ["N", 0.9107, 0.5299, 0.8995], ["N", 0.68, 0.3025, 0.8254], ["Si", 0.896, 0.3852, 0.9239], ["Si", 0.7877, 0.3763, 0.7041], ["N", 0.3574, 0.934, 0.5562], ["N", 0.9324, 0.3137, 0.8068], ["N", 0.0986, 0.1894, 0.9704], ["N", 0.1284, 0.7701, 0.5907], ["N", 0.9142, 0.6083, 0.5733], ["Si", 0.5429, 0.778, 0.5899], ["N", 0.5725, 0.8922, 0.6304], ["N", 0.1624, 0.2629, 0.474], ["Si", 0.9659, 0.2585, 0.6929], ["N", 0.3957, 0.753, 0.6138], ["Si", 0.6605, 0.7707, 0.6582], ["N", 0.5396, 0.5083, 0.7331], ["Si", 0.5913, 0.4193, 0.5126], ["Si", 0.3945, 0.823, 0.5247], ["Si", 0.8808, 0.8344, 0.5041], ["N", 0.454, 0.2989, 0.6815], ["Si", 0.152, 0.2341, 0.6312], ["N", 0.0235, 0.9071, 0.6699], ["Si", 0.8117, 0.7256, 0.5797], ["N", 0.8666, 0.8362, 0.7757], ["N", 0.0891, 0.6657, 0.9441], ["Si", 0.4425, 0.8321, 0.6571], ["N", 0.9046, 0.831, 0.6004], ["N", 0.6958, 0.5298, 0.5259], ["Si", 0.5655, 0.2373, 0.7949], ["N", 0.1878, 0.5649, 0.8818], ["N", 0.7586, 0.4419, 0.7552], ["N", 0.5405, 0.7681, 0.5377], ["N", 0.0621, 0.1525, 0.8838], ["N", 0.676, 0.5971, 0.9893], ["N", 0.9374, 0.9785, 0.9033]]}, "definitions": "The barrier for holes is the channel's valence edge less the insulator's, and that for electrons is the insulator's conduction edge less the channel's. By our own rule, the glass's valence edge passes over one filled level for every 20 anions, which in oxides usually puts it 0.2 to 0.7 eV under the highest, and with nitrogen can put it further. Its conduction edge passes over up to as many empty levels that are spread over fewer than ten atoms.", "notes_on_the_results": {"why_null": "Most of this design's stacks have no gap, so charge can cross their interfaces and pin the line-up. The mean barriers are left null, as are those of each stack with no gap."}, "run_times": ["r²SCAN and HSE06 on the channel's crystal in our DFT code (8 atoms): 227 s on 16 vCPUs (AMD EPYC).", "melt, quench and vibrations of the glass with PET-MAD, 6 runs (133 atoms): 1,193 to 2,616 s each on 4 vCPUs (AMD EPYC, Intel Xeon).", "r²SCAN relaxation of the glass in our DFT code, 4 runs (133 atoms): 79 to 290 s each on 16 vCPUs (AMD EPYC, Intel Xeon).", "levels of the glass in our DFT code, once with HSE06 and twice with dielectric-dependent PBE0, 4 runs (133 atoms): 159 to 554 s each on 16 vCPUs (AMD EPYC).", "r²SCAN relaxation of the glass in our DFT code, with no result, 2 runs: 426 to 489 s each on 16 vCPUs (AMD EPYC, Intel Xeon).", "melt and quench of the insulator on the channel with PET-MAD, 10 runs (262 atoms): 1,150 to 2,037 s each on 16 vCPUs (AMD EPYC).", "r²SCAN relaxation of the stack in our DFT code, 10 runs (262 atoms): 220 to 588 s each on 16 vCPUs (Intel Xeon)."]}